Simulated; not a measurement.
{"formula": "BaTaO2N", "space_group": "P4/mmm", "property": "lattice thermal conductivity", "of": {"temperature_K": 300}, "method": {"name": "harmonic phonons by finite displacements in r²SCAN", "program": "Our DFT code for the forces and phonopy 4.13 for the interpolation, with our own scripts for the force constants and sums", "known_error": "In our tests of r²SCAN, 11 of 136 crystals with a measured structure had an imaginary mode, and in 7 crystals whose lowest mode was at 20i to 73i cm⁻¹, VASP's lay within 9 cm⁻¹ of it."}, "notes": ["The values leave out spin–orbit coupling."], "structure": {"cell": {"a": 4.101, "c": 4.104}, "sites": [["Ba", "1a", 0, 0, 0], ["Ta", "1d", 0.5, 0.5, 0.5], ["O", "2e", 0, 0.5, 0.5], ["N", "1c", 0.5, 0.5, 0]], "relaxed_in": "r²SCAN", "starting_structure": "a calculated one from the Materials Project"}, "values": {"conductivity_W_per_m_K": null}, "ground_state": {"method": "r²SCAN", "program": "our DFT code", "energy_above_hull_meV_per_atom": 76, "magnetic_order": "none"}, "notes_on_the_results": {"notes": ["No conductivity was calculated, since the Boltzmann equation needs every phonon to be real.", "There are imaginary modes at 4 of the 10 wavevectors that were calculated. The lowest calculated mode is 311i cm⁻¹ at Γ. It has 46% of its kinetic energy on N, 31% on O and 23% on Ta, and moves the atoms mostly along c. N moves furthest. So the crystal would distort at 0 K.", "The remaining notes are on the crystal's structure and ground state.", "The crystal lies 76 meV per atom above another structure of this formula, one from our own calculations in space group P3_121.", "At its size, the gap in r²SCAN is typically 20 to 40% too narrow, by our tests, and can be under half the real one."]}, "run_times": {"this_property": ["Our DFT code, r²SCAN single point, 9 runs (5 atoms, 864 k-points): 12 to 28 s each on 4 vCPUs (AMD EPYC), summing to 3.9 min.", "Our DFT code, r²SCAN single point, 28 runs: from 13 s (10 atoms, 432 k-points) to 31 s (20 atoms, 216 k-points) on 16 vCPUs (AMD EPYC), summing to 10 min.", "Our DFT code, r²SCAN DFPT permittivity and Born charges with their ground state (5 atoms, 588 k-points, 3,211-point k-mesh for the density and further k-points of its own for the field's response): 16 s on 16 vCPUs (AMD EPYC).", "phonopy, phonon spectrum and thermal properties from given force constants (5 atoms): 2 s on 4 vCPUs (AMD EPYC).", "phonopy, phonon density of states from given force constants (5 atoms): 2 s on 4 vCPUs (AMD EPYC).", "Together these used 3.1 vCPU-hours."]}}